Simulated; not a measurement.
{"material": "A free film of monoclinic (P2₁/c) Hf0.5Zr0.5O2 with (001) faces, 6 layers of cations thick, at its crystal's own lattice, with 2 × (HF taken up) on each face of the cell", "series": ["A free film of monoclinic (P2₁/c) Hf0.5Zr0.5O2 with (001) faces, 6 layers of cations thick, at its crystal's own lattice, with both faces ended alike. What changes is the ending.", "A free film of a compound in the phase monoclinic (P2₁/c) with (001) faces, 6 layers of cations thick, at its crystal's own lattice, with 2 × (HF taken up) on each face of the cell. What changes is the compound.", "A free film of monoclinic (P2₁/c) Hf0.5Zr0.5O2 with (001) faces, 6 layers of cations thick, at its crystal's own lattice, with n × (HF taken up) on each face of the cell. What changes is the number n.", "A free film of Hf0.5Zr0.5O2 with faces that come from the fluorite cube's {100}, 6 layers of cations thick, at its crystal's own lattice, with 2 × (HF taken up) on each face of the cell. What changes is the phase and its face."], "method": "Plane-wave PAW DFT in VASP 6.6.1, with static nuclei and a 600 eV cutoff, on a neutral periodic film of Hf6Zr6O24F4H4 with 14 Å of vacuum and a dipole correction. It was cut from the crystal's r²SCAN+rVV10 structure (indexed on a cell of 5.109, 5.208 and 5.269 Å at 90.0°, 99.2° and 90.0°), with a face of 5.109 × 5.208 Å at 90.0°. Hf and Zr fill alternate planes, which cross the film. Energies are on a 2×2 k-mesh that is shifted off Γ. Levels are on a 2×2 one with Γ, which can miss a band's edge, and so are HSE06's energies, as differences from r²SCAN+rVV10's. One-shot HSE06 is HSE06's energy and levels on r²SCAN+rVV10's orbitals, without self-consistency. There is no vibrational energy, substrate or electrode. The learned potential PET-MAD, with an electrostatic term of ours, relaxed 997 arrangements of a face on 1 cut of the crystal, with the inside held, and then 48 whole films. It also relaxed 8 starts made from the forms that like films take at another thickness or strain, in a smaller cell or in a like compound, or from its own with Hf and Zr exchanged. This film comes from such a start. With steps from PET-MAD, r²SCAN+rVV10 relaxed 7 structures, and this is the lowest that keeps the phase. The others ended +0.04, +0.05, +0.06, +0.08, +0.08 and +0.09 eV from it. No larger cell was searched, and no other phase unless this film or a like one fell into it. Every atom was free, with no symmetry. The other functionals' values are single points on that structure and on its crystal's. By our own marks, a film keeps its phase if at most a twentieth of its middle layers' bonds break, as few are new, and as vectors they lie within 0.42 Å of the crystal's on average. A bond that moves by over 1.2 Å counts as broken.", "known_errors": ["We have no measured energy for this sort of ending.", "The crystals' ionisation energies in HSE06, one-shot or self-consistent, against 9 from photoemission on oxides and GaN: 7% off on average (our mark is 10%), and 3 are too large in size; the changes between them are 71% off (mark 50%), and 24 of 27 go the right way. This missed our marks.", "A search with twice the effort, from another seed, found a lower form, by over 0.02 J/m², in 3 of 34 films with an ending or moved ions that keep their phase. The largest gain was 0.09 J/m², or 8% of their mean surface energy.", "The records give the forms so found, but a film with no such start may have missed as much.", "With hydrogen on the faces, the levels depend on which of several nearly tied arrangements is lowest. In 33 of our first 94 watered films with several forms, those within 0.1 eV of each other differed by over 0.5 eV in the vacuum's step, and by up to 1.9 eV, or 30% of an ionisation energy.", "In PBEsol, Quantum ESPRESSO's energies for each area differ from VASP's by 1.1% on average, in 82 of our bare films.", "On average over the 306 of our bare Hf0.5Zr0.5O2 films that had both, one-shot HSE06 differs from self-consistent HSE06 by 0.2% in the energy for each area, +0.05 eV (+0.6%) in the ionisation energy and +0.13 eV (+2.4%) in the gap."], "thickness_at_the_crystal's_density_nm": 1.56, "r²SCAN+rVV10_phase": "Of the 42 bonds that its middle has as cut, it has broken 0, and it has made 0 new. As vectors they lie 0.13 Å from the crystal's. The coordination there is 6.7. So it keeps its phase.", "energies": {"about": "The film's energy over that of its crystal and the gases, for the area of its two faces, so it's their mean. The cell takes up 4 HF, as free molecules at 0 K.", "surface_energy_J_per_m2": {"r²SCAN+rVV10": -0.698, "r²SCAN": -0.794, "PBEsol": -0.679, "LDA": -0.885, "one-shot HSE06": -0.676, "HSE06": -0.681}, "the_compound's_usual_phase": "monoclinic (P2₁/c)", "the_film's_energy_over_that_phase's_crystal_and_the_gases_meV_per_cation": {"r²SCAN+rVV10": -192.8, "r²SCAN": -219.5, "PBEsol": -187.7, "LDA": -244.8, "one-shot HSE06": -187.0, "HSE06": -188.5}, "its_own_crystal's_part_of_that_meV_per_cation": {"r²SCAN+rVV10": 0.4, "r²SCAN": 0.3, "PBEsol": 0.1, "LDA": 0.3, "one-shot HSE06": 0.1, "HSE06": 0.1}, "coverage": "7.52 × (HF taken up) per nm²", "energy_of_the_change_from_the_bare_film_eV": {"for": "each (HF taken up)", "r²SCAN+rVV10": -2.177, "r²SCAN": -2.046, "PBEsol": -1.908, "LDA": -2.317, "one-shot HSE06": -1.843, "HSE06": -1.845, "methods_agree_on_the_sign": "yes"}}, "r²SCAN+rVV10_stress": {"about": "The film's stress beyond its crystal's, as the mean of its two faces. It's positive where a face would shrink, and x is along the cell's first axis.", "surface_stress_N_per_m": {"xx": -0.89, "yy": 2.14, "xy": -0.02}}, "levels_eV": {"the_top's_vacuum_over_the_bottom's": {"r²SCAN+rVV10": 0.1, "r²SCAN": 0.1, "PBEsol": 0.09, "LDA": 0.1, "HSE06": 0.12}, "about_the_edges": "Against the vacuum beside each face. The film's own edges are its last filled and first empty levels, wherever in the film they lie. The crystal's edges are those of the bulk, placed by the mean potential at the middle layers' cations, so they leave out surface states and confinement.", "the_film's_own_edges": {"r²SCAN+rVV10": {"top": {"ionisation_energy": 7.62, "electron_affinity": 3.0}, "bottom": {"ionisation_energy": 7.51, "electron_affinity": 2.89}, "gap": 4.62}, "one-shot HSE06": {"top": {"ionisation_energy": 8.35, "electron_affinity": 2.51}, "bottom": {"ionisation_energy": 8.25, "electron_affinity": 2.4}, "gap": 5.84}, "HSE06": {"top": {"ionisation_energy": 8.4, "electron_affinity": 2.65}, "bottom": {"ionisation_energy": 8.28, "electron_affinity": 2.53}, "gap": 5.75}}, "the_crystal's_edges": {"r²SCAN+rVV10": {"top": {"ionisation_energy": 7.52, "electron_affinity": 3.2}, "bottom": {"ionisation_energy": 7.41, "electron_affinity": 3.09}, "gap": 4.32}, "one-shot HSE06": {"top": {"ionisation_energy": 8.25, "electron_affinity": 2.75}, "bottom": {"ionisation_energy": 8.15, "electron_affinity": 2.64}, "gap": 5.51}, "HSE06": {"top": {"ionisation_energy": 8.3, "electron_affinity": 2.89}, "bottom": {"ionisation_energy": 8.18, "electron_affinity": 2.76}, "gap": 5.41}}, "change_in_the_crystal's_ionisation_energy_from_the_bare_film_as_the_faces'_mean": {"r²SCAN+rVV10": -0.21, "one-shot HSE06": -0.21, "HSE06": -0.14, "methods_agree_on_the_sign": "yes"}}, "r²SCAN+rVV10_structure": {"about": "Coordinations are Hoppe's effective ones, with their weighted bond lengths. An anion's charge is Bader's, with its hydrogens'. A face's anions are those down to 1.2 Å under its outer layer of cations.", "space_group_within_0.05_A": "P1", "its_cut_leaves_two_like_faces": true, "the_crystal": {"coordination": 6.7, "bond_A": 2.134, "bader_charge_e": 2.66, "anions": ["4 O on 3 cations at 2.09 Å, -1.31 e", "4 O on 4 cations at 2.20 Å, -1.36 e"]}, "layers_of_cations_from_the_top": {"coordination": [6.7, 6.8, 6.7, 6.7, 6.8, 6.7], "bond_A": [2.113, 2.141, 2.135, 2.135, 2.141, 2.115], "bader_charge_e": [2.72, 2.67, 2.66, 2.66, 2.67, 2.72]}, "spacings_between_them_A": [2.619, 2.631, 2.626, 2.631, 2.618], "their_changes_from_the_crystal's_percent": [0.7, 1.1, 1.0, 1.2, 0.7], "each_face's_anions_and_any_foreign_ones_inside": {"top": ["1 F on 1 cation at 1.99 Å, -0.74 e", "1 F on 2 cations at 2.12 Å, -0.77 e", "1 O on 3 cations at 2.10 Å, -1.30 e", "2 OH on 2 cations at 2.12 Å, -0.64 e"], "bottom": ["1 F on 1 cation at 1.99 Å, -0.74 e", "1 F on 2 cations at 2.12 Å, -0.77 e", "1 O on 3 cations at 2.10 Å, -1.31 e", "2 OH on 2 cations at 2.12 Å, -0.64 e"]}, "cell_A": [[5.109, 0.0, 0.0], [0.0, 5.208, 0.0], [0.0, 0.0, 30.9]], "fractional_positions": {"H": "0.4501 0.5772 0.7742; 0.1334 0.0661 0.7635; 0.0546 0.9400 0.2367; 0.7245 0.4207 0.2258", "F": "0.8060 0.8905 0.7741; 0.8122 0.3027 0.7328; 0.3808 0.7033 0.2670; 0.3778 0.1128 0.2270", "O": "0.3737 0.6586 0.7492; 0.2651 0.1536 0.7463; 0.8610 0.7193 0.6910; 0.4635 0.2464 0.6720; 0.3730 0.7521 0.6667; 0.9906 0.2959 0.6484; 0.9300 0.8084 0.6075; 0.5503 0.2573 0.5883; 0.4600 0.7460 0.5813; 0.0906 0.1894 0.5621; 0.0118 0.6836 0.5236; 0.6372 0.2438 0.5034; 0.5462 0.7547 0.4960; 0.1770 0.3108 0.4770; 0.0986 0.8141 0.4384; 0.7234 0.2538 0.4182; 0.6332 0.7427 0.4112; 0.2591 0.1951 0.3929; 0.1983 0.6984 0.3519; 0.8109 0.2467 0.3328; 0.7214 0.7518 0.3276; 0.3294 0.2788 0.3094; 0.9217 0.8506 0.2535; 0.8066 0.3409 0.2504", "Zr": "0.6003 0.9575 0.7207; 0.6798 0.5450 0.6344; 0.7704 0.9573 0.5492; 0.8554 0.5415 0.4642; 0.9418 0.9594 0.3791; 0.0359 0.5448 0.2955", "Hf": "0.1543 0.4534 0.7039; 0.2483 0.0407 0.6207; 0.3346 0.4569 0.5356; 0.4198 0.0426 0.4506; 0.5099 0.4543 0.3654; 0.5907 0.0424 0.2795"}}, "run_times": ["a search of the faces with the learned potential PET-MAD, 5 runs (36 to 44 atoms): 219 to 501 s each on 16 vCPUs (AMD EPYC, Intel Xeon).", "relaxations with the learned potential PET-MAD, 5 runs (36 to 44 atoms): 28 to 52 s each on 8 vCPUs (AMD EPYC, Intel Xeon).", "a film's PBEsol single point in Quantum ESPRESSO (36 atoms): 506 s on 16 vCPUs (AMD EPYC).", "a crystal's PBEsol single point in Quantum ESPRESSO (12 atoms): 38 s on 8 vCPUs (AMD EPYC)."]}